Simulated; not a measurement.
{"formula": "K2Am3O6", "space_group": "C2/m", "property": "magnetic ground state among collinear orders", "method": {"name": "r²SCAN", "program": "dft", "known_error": "On compounds of Ce, Yb and the actinides in our tests, it told rightly whether a magnet has a net moment or is an antiferromagnet in 29 of 41, and gave moments to 30 of 43 that have no magnetic order."}, "notes": ["The moments are spins alone, and a site's is that within a sphere whose radius is about 0.4 of its atom's shortest bond.", "A label such as Am1 counts that element's sites, in the structure's order.", "The values with spin–orbit coupling rest on a further run, with no atom moved and the spins started along c. All the others leave it out.", "The polarisation is averaged over about 0.1 eV.", "Nearly all the compounds of Am from which the hull is built are copies of like elements' compounds, so a missing competing phase is likelier than usual.", "A partly filled 5f shell has several states in r²SCAN, and a calculation can end in one that is up to 0.1 eV per atom above the lowest, with another gap and another ranking of the magnetic orders. In our tests against measurement, r²SCAN bound trivalent americium too weakly, by about 0.8 eV for each Am atom, and tetravalent by 0.4. So it can make americium divalent where it really isn't.", "The moments on americium are the spins alone, without the orbital moment, which opposes the spin and is usually as large or larger. The real moments on americium, and their order, may be quite different, or they may vanish.", "r²SCAN can give a metal moments that are too large, or that the real one lacks, and can choose the wrong order."], "caution": "Some of these results are doubtful; see the notes after them.", "values": {"magnetic_order": "ferromagnetic", "kind_of_order_is_decided_in_this_method": false, "net_moment_μB_per_formula_unit": 17.0, "magnetisation_T": 0.97, "site_moments_μB": {"Am1": 5.14, "Am2": 5.19, "O1": -0.11, "O2": -0.1}, "spin_polarisation_at_fermi_level_percent": 100, "whole_band_gap_of_the_insulating_spin_eV": 4.9, "with_spin_orbit": {"sizes_of_spin_moments_μB": {"Am": 4.97}, "net_spin_moment_μB_per_formula_unit": 16.5}, "without_it_on_the_same_k_points": {"sizes_of_spin_moments_μB": {"Am": 5.17}, "net_spin_moment_μB_per_formula_unit": 17.0}, "list_of_orders": [{"order": "parallel spins", "energy_meV_per_magnetic_atom": 0}, {"order": "spins opposed in none of the Am2–Am2 pairs at 3.53 Å, none of the Am1–Am2 pairs at 3.58 Å and all of the Am1–Am1 pairs at 6.55 Å", "energy_meV_per_magnetic_atom": 0.1}, {"order": "spins opposed in half of the Am2–Am2 pairs at 3.53 Å, half of the Am1–Am2 pairs at 3.58 Å and all of the Am1–Am1 pairs at 6.55 Å", "energy_meV_per_magnetic_atom": 43}, {"order": "spins opposed in all of the Am2–Am2 pairs at 3.53 Å, none of the Am1–Am2 pairs at 3.58 Å and none of the Am1–Am1 pairs at 6.55 Å", "energy_meV_per_magnetic_atom": 57}]}, "structure": {"cell": {"a": 6.169, "b": 10.687, "c": 6.554, "beta": 108.13}, "sites": [["K", "4g", 0, 0.1674, 0], ["Am", "2c", 0, 0, 0.5], ["Am", "4h", 0, 0.3348, 0.5], ["O", "4i", 0.2657, 0, 0.3269], ["O", "8j", 0.2194, 0.1712, 0.6737]], "relaxed_in": "r²SCAN", "starting_structure": "a guess, made by putting other elements into another crystal's structure, with its cell estimated from like compounds, by learned potentials and a fit to DFT's volumes"}, "ground_state": {"method": "r²SCAN", "program": "dft", "energy_above_hull_meV_per_atom": 28}, "notes_on_the_results": {"notes": ["By their coarse meshes of k-points, the list's energies can be several meV off.", "The magnetic order is undecided, since the lowest states are too close to rank with confidence. One of them has opposed spins and no net moment, and the values are for another.", "This is the lowest state found from 14 collinear starts. The list's distances and energies, per Am, are from rougher runs with fewer k-points, on the structure relaxed from parallel spins. With the full k-points, and relaxed only where that promised a gain, the best other state lies 0.1 meV per Am higher. The list leaves out further states, from +58 up.", "It is a half-metal, with its gap in the minority spin. r²SCAN puts the filled 5f levels of americium too high and the empty ones too low, which can close a gap, and then makes its magnetic order and spin polarisation unreliable. Such salts are usually insulators, so the real crystal may well have a gap.", "Spin–orbit coupling takes the ground state's density of states at the Fermi level from 0.36 to 0.27 per eV per atom."]}}